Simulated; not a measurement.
{"property": "how strain changes a hop's barrier", "host": "bixbyite Y2O3", "formula": "Y2O3", "defect": "an interstitial F", "symbol": "F_i", "method": "Plane-wave PAW DFT, in a supercell of 160 sites with one k-point away from Γ, Gaussian smearing of 0.01 eV and no symmetry, at 0 K and without vibrations, dispersion or spin–orbit coupling. The starts are the lowest form and the highest saddle of the lowest path for long-range travel that a search with elastic bands had found in r²SCAN, without strain and with an older build. r²SCAN relaxed the atoms to 0.005 eV/Å without strain, and to 0.01 at each strain of the series. The saddle, to twice those forces, came from a minimum-mode search that tested its curvature and order once but not its ends, and was mostly followed by relaxations across that mode and our own Newton steps along it. HSE06 and PBEsol each moved the atoms again, without strain. Each method has its own lattice and elastic constants, and its cutoff's middle is 570 eV in r²SCAN, 510 eV in HSE06 and 510 eV in PBEsol. Each relaxed cell was searched for lower electronic states. A strained one starts from the unstrained structure and magnetic order, so another form may come lower under strain. Dipoles come from the stress less the perfect supercell's, averaged over the defect's own symmetry. Charged formation energies have Kumagai and Oba's correction, with r²SCAN's static permittivity and its slope in the strain. Their dipoles take the band edge's own slope, in place of the program's estimated offset. A barrier is a plain difference of energies.", "known_error": "This kind missed its check against measurements. The main methods missed five measured migration volumes, all small, by 93% of their mean size on average. Only one was in a host with a gap, germanium, where r²SCAN has the right sign but over twice the size. No saddle's anisotropy was checked. A migration volume can depend on the supercell's size, mostly in oxides and Ge. In r²SCAN a larger supercell changed 13 of 77 migration volumes by over 10% and 0.5 Å³, with a median of 19% among those. Ten of them were among the 32 in oxides, and two among the five in Ge.", "definitions": "Strain and stress are positive in tension. The conventional cell's a lies along x and its b in the plane of x and y, and tensors are listed as xx, yy, zz, yz, xz and xy. The elastic dipole is minus the formation energy's slope in the strain, with the atoms' chemical potentials fixed. The relaxation volume is that energy's slope in the pressure, where 1 Å³ is 6.24 meV/GPa. It's the crystal's change of volume at a fixed number of sites. An atom's listed neighbours are only its nearest, and may leave out bonds that are over about a tenth longer. A charged defect's values depend on where its electrons go, and have the Fermi level tied to the valence band's top unless they name the conduction band. Where a strain splits either edge, dipoles and slopes take its mean. The barrier is the saddle's energy over the lowest form's, which needn't lie beside it, and leaves out the defect's formation. The migration dipole is the saddle's less the mean over the lowest form's orientations, and a positive migration volume means that pressure raises the barrier. Under biaxial strain the crystal is a film on the named plane with a free face, and under uniaxial stress a bar along the named direction with free sides, both by linear elasticity. Slopes are for the printed orientation under each equivalent plane or direction. The series takes at each sign the one that lowers the energy most, as if the defect could turn, and does so for the form and the saddle separately, so it gives the easiest copy of this hop, which needn't be enough for long-range travel. The barrier's slopes hold only while a strain splits the lowest form's orientations by less than kT.", "notes": ["Another saddle on the path lay within 0.15 eV of this one, and could become the highest under strain.", "This charge needn't be the stable one at a given Fermi level."], "host_crystal": {"space_group": "Ia-3", "a_b_c_Å": {"r²SCAN": [10.609, 10.609, 10.609], "HSE06": [10.587, 10.587, 10.587], "PBEsol": [10.544, 10.544, 10.544]}, "volume_per_atom_Å3": {"r²SCAN": 14.93, "HSE06": 14.83, "PBEsol": 14.65}, "bulk_modulus_GPa": {"r²SCAN": 149, "HSE06": 149, "PBEsol": 149}, "elastic_constants_in_r²SCAN_GPa": {"C11": 223, "C12": 112, "C44": 75}, "band_gap_eV": {"r²SCAN": 4.67, "HSE06": 5.69, "PBEsol": 4.12}, "gap_under_pressure_meV_per_GPa": {"r²SCAN": 27.2, "HSE06": 28.9, "PBEsol": 25.6}}, "lowest_form": {"charge": -1, "net_spin_μB": 0, "structure_in_r²SCAN": {"point_group_within_0.1_Å": "3", "in_words": "One F lies between the sites, with 4 Y at 2.34 Å and 6 O at 2.56 to 2.62 Å.", "nearest_atoms_Å": ["F 0.00 0.00 0.00", "Y 1.15 -1.38 -1.51", "Y -1.38 1.51 -1.15", "Y -1.35 -1.35 1.35", "Y 1.51 1.15 1.38", "O -0.04 2.52 0.46", "O -0.46 -0.04 -2.52", "O 2.52 -0.46 0.04", "O -0.04 0.08 2.61", "O -2.61 -0.04 -0.08", "O 0.08 -2.61 0.04"]}, "Bader_charges_and_volumes_in_r²SCAN": "F -0.84 e and 11.1 Å³; the perfect host's O -1.47 e and 16.2 Å³; the perfect host's Y +2.21 e and 12.9 Å³", "elastic_dipole_eV": {"r²SCAN": [5.4, 5.4, 5.4, 0.7, 0.7, -0.7], "HSE06": [5.6, 5.6, 5.6, 0.7, 0.7, -0.7], "PBEsol": [5.3, 5.3, 5.3, 0.7, 0.7, -0.7]}, "relaxation_volume_Å3": {"r²SCAN": 5.9, "HSE06": 6.1, "PBEsol": 5.7}, "relaxation_volume_with_the_Fermi_level_at_the_conduction_band_Å3": {"r²SCAN": 1.5, "HSE06": 1.4, "PBEsol": 1.6}}, "saddle": {"charge": -1, "net_spin_μB": 0, "structure_in_r²SCAN": {"point_group_within_0.1_Å": "1", "in_words": "One F lies between the sites, with 3 Y at 2.23 to 2.35 Å, 3 O at 2.33 to 2.40 Å and 1 O at 2.66 Å. One O has 2 Y at 2.06 to 2.18 Å, 1 F at 2.33 Å and 1 Y at 2.37 Å, and lies 0.77 Å from a site of O, which in the perfect crystal has 4 neighbours at a mean 2.28 Å.", "nearest_atoms_Å": ["O -0.81 0.77 -0.34", "F 0.81 -0.77 0.34", "Y -1.13 2.04 -1.93", "Y -1.34 -0.73 1.15", "Y 1.29 -0.77 -1.83", "Y 1.15 1.52 0.76", "O 2.50 -2.26 -0.41", "O 0.23 -2.26 2.13", "O 2.62 0.78 -0.86"]}, "Bader_charges_and_volumes_in_r²SCAN": "F -0.84 e and 11.1 Å³; O -1.42 e and 15.6 Å³", "elastic_dipole_eV": {"r²SCAN": [5.8, 10.7, 7.5, -3.5, -1.5, -2.0], "HSE06": [6.0, 10.8, 7.5, -3.3, -1.4, -2.0], "PBEsol": [5.7, 10.3, 7.4, -3.4, -1.5, -1.9]}, "relaxation_volume_Å3": {"r²SCAN": 8.6, "HSE06": 8.7, "PBEsol": 8.4}, "relaxation_volume_with_the_Fermi_level_at_the_conduction_band_Å3": {"r²SCAN": 4.3, "HSE06": 4.1, "PBEsol": 4.4}}, "hop": {"largest_moves_between_its_ends": "O by (-2.0, 0.3, 0.2) Å and F by (-1.2, 0.8, -1.2) Å", "barrier_eV": {"r²SCAN": 1.89, "HSE06": 1.89, "PBEsol": 1.81}, "migration_dipole_eV": {"r²SCAN": [0.3, 5.3, 2.1, -3.5, -1.5, -2.0], "HSE06": [0.4, 5.1, 1.9, -3.3, -1.4, -2.0], "PBEsol": [0.5, 5.0, 2.2, -3.4, -1.5, -1.9]}, "migration_volume_Å3": {"r²SCAN": 2.8, "HSE06": 2.7, "PBEsol": 2.8}, "slopes_of_the_barrier": {"meV_per_%_of_biaxial_strain": {"(0 0 1)": {"r²SCAN": -35, "HSE06": -37, "PBEsol": -33}, "(0 1 0)": {"r²SCAN": 29, "HSE06": 28, "PBEsol": 25}, "(1 0 0)": {"r²SCAN": -70, "HSE06": -66, "PBEsol": -67}}, "meV_per_%_of_strain_under_uniaxial_stress": {"[1 1 0]": {"r²SCAN": 10, "HSE06": 9, "PBEsol": 9}, "[1 -1 0]": {"r²SCAN": -38, "HSE06": -39, "PBEsol": -36}, "[1 0 -1]": {"r²SCAN": -6, "HSE06": -5, "PBEsol": -8}, "[1 0 1]": {"r²SCAN": 29, "HSE06": 27, "PBEsol": 28}, "[0 1 -1]": {"r²SCAN": -70, "HSE06": -66, "PBEsol": -67}, "[0 1 1]": {"r²SCAN": 13, "HSE06": 13, "PBEsol": 13}}}, "classical_rates_with_an_assumed_prefactor_of_1e13_per_s": {"at_400_°C": {"log10_of_hops_per_s": {"r²SCAN": -1.1, "HSE06": -1.1, "PBEsol": -0.5}, "factor_at_1_GPa_of_pressure": {"r²SCAN": 0.74, "HSE06": 0.75, "PBEsol": 0.74}, "range_of_the_methods_in_decades": 0.6}}}, "agreement_of_the_methods": "Each of the defect's volumes and slopes has 3 methods. Of the 13 that aren't close to zero, they agree on every sign, and their range is a median 6% of the largest size.", "series_in_r²SCAN": {"hydrostatic_pressure": {"volume_change_%": [-1.5, 0.0, 1.5], "pressure_GPa": [2.31, 0.0, -2.16], "lowest_form": {"mean_distance_from_F_to_its_4_nearest_Y_Å": [2.33, 2.341, 2.352]}, "saddle": {"mean_distance_from_F_to_its_3_nearest_Y_Å": [2.281, 2.293, 2.304]}, "barrier_eV": [1.925, 1.886, 1.849]}, "biaxial_strain_on_(0 0 1)_unless_another_is_named": {"strain_%": [-2.0, -1.0, 0.0, 1.0, 2.0], "stress_GPa": [-4.7, -2.29, 0.0, 2.16, 4.2], "volume_change_per_unit_strain": 0.99, "lowest_form": {"mean_distance_from_F_to_its_4_nearest_Y_Å": [2.327, 2.334, 2.341, 2.348, 2.355]}, "saddle": {"plane": ["(0 1 0)", "(0 1 0)", null, "(1 0 0)", "(1 0 0)"], "mean_distance_from_F_to_its_3_nearest_Y_Å": [2.273, 2.28, 2.293, 2.299, 2.311]}, "barrier_eV": [1.767, 1.842, 1.886, 1.808, 1.711]}, "uniaxial_stress_along_[1 1 0]_unless_another_is_named": {"strain_%": [-1.0, 0.0, 1.0], "stress_GPa": [-1.81, 0.0, 1.76], "volume_change_per_unit_strain": 0.4, "lowest_form": {"direction": ["[1 1 0]", null, "[1 -1 0]"], "mean_distance_from_F_to_its_4_nearest_Y_Å": [2.338, 2.341, 2.344]}, "saddle": {"direction": ["[1 0 1]", null, "[0 1 -1]"], "mean_distance_from_F_to_its_3_nearest_Y_Å": [2.294, 2.293, 2.292]}, "barrier_eV": [1.864, 1.886, 1.827]}}, "run_times": ["r²SCAN relaxation and search for lower states of the perfect supercell, in the DFT code (160 atoms): 117 s on 16 vCPUs (AMD EPYC).", "r²SCAN relaxation and search for lower states, in the DFT code (161 atoms): 248 s on 16 vCPUs (Intel Xeon).", "r²SCAN relaxations and searches for lower states under strain of the perfect supercell, in the DFT code, 8 runs (160 atoms): 205 to 550 s each on 16 vCPUs (AMD EPYC).", "r²SCAN relaxations and searches for lower states under strain, in the DFT code (161 atoms): 1,107 s on 16 vCPUs (AMD EPYC).", "r²SCAN saddle search and search for lower states, in the DFT code (161 atoms): 686 s on 16 vCPUs (AMD EPYC).", "r²SCAN saddle searches and searches for lower states under strain, in the DFT code (161 atoms): 1,185 s on 16 vCPUs (AMD EPYC).", "HSE06 relaxation and search for lower states of the perfect supercell, in the DFT code (160 atoms): 39 s on one H200.", "HSE06 relaxation and search for lower states, in the DFT code (161 atoms): 36 s on one H200.", "HSE06 saddle search and search for lower states, in the DFT code (161 atoms): 49 s on one H100.", "PBEsol relaxation and search for lower states of the perfect supercell, in the DFT code (160 atoms): 136 s on 8 vCPUs (AMD EPYC).", "PBEsol relaxation and search for lower states, in the DFT code (161 atoms): 120 s on 8 vCPUs (AMD EPYC).", "PBEsol saddle search and search for lower states, in the DFT code (161 atoms): 182 s on 8 vCPUs (Intel Xeon)."]}